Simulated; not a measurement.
{"formula": "FeSe2", "space_group": "Pnnm", "property": "Seebeck coefficient against doping and temperature", "of": {"carriers": "electrons"}, "method": {"name": "Boltzmann equation at a constant relaxation time, on r²SCAN's bands with spin–orbit coupling", "program": "The DFT code and BoltzTraP2 26.3.1", "known_error": "In our tests on 18 doped crystals with gaps under 1 eV in r²SCAN, it missed 76 measured coefficients by 24 μV/K in the median, and nine in ten by under 100."}, "notes": ["BoltzTraP2 interpolated the bands from 420 k-points that symmetry leaves distinct, and misses further points near the edges by about 2 meV.", "Each mass is that of one parabolic band with as many electrons and the same conductivity or Seebeck coefficient. Those are of the electrons alone, and count the undoped crystal's own among them.", "The values without an axis are for grains of all orientations side by side.", "While one sign of carrier conducts, the coefficient depends on how the relaxation time changes with energy, and not on its length. The second set of values has scattering in proportion to the density of states, which in doped crystals missed measurements by more, nearly always falling short, and sometimes had the wrong sign.", "Doping only moves the Fermi level in the static crystal's bands, which is crude at 10²¹ per cm³. Phonon drag and polarons are left out, and whether the crystal can be so doped or so heated isn't calculated."], "caution": "Some of these results are doubtful; see the notes after them.", "values": {"net_doping_per_cm3": [1e+18, 1e+19, 1e+20, 1e+21], "seebeck_coefficient_microvolt_per_K": {"300 K": [-638, -441, -255, -116], "600 K": [-729, -578, -383, -209], "900 K": [-129, -472, -445, -257]}, "seebeck_coefficient_with_scattering_by_density_of_states_microvolt_per_K": {"300 K": [-535, -340, -168, -55], "600 K": [-546, -468, -277, -120], "900 K": [165, -216, -344, -174]}, "seebeck_coefficient_by_axis_microvolt_per_K": {"a": {"300 K": [-635, -438, -254, -120], "600 K": [-720, -587, -394, -222], "900 K": [-82, -457, -457, -270]}, "b": {"300 K": [-643, -446, -259, -114], "600 K": [-738, -570, -375, -196], "900 K": [-216, -498, -432, -244]}, "c": {"300 K": [-633, -436, -251, -116], "600 K": [-726, -578, -384, -212], "900 K": [-88, -456, -446, -259]}}, "conductivity_over_relaxation_time_1e18_per_ohm_m_s": {"300 K": [0.016, 0.16, 1.6, 16], "600 K": [0.017, 0.16, 1.6, 17], "900 K": [0.14, 0.22, 1.7, 17]}, "conductivity_over_relaxation_time_by_axis_1e18_per_ohm_m_s": {"a": {"300 K": [0.015, 0.15, 1.5, 16], "600 K": [0.017, 0.16, 1.7, 17], "900 K": [0.17, 0.24, 1.8, 18]}, "b": {"300 K": [0.019, 0.19, 1.9, 21], "600 K": [0.021, 0.2, 2.0, 20], "900 K": [0.15, 0.24, 1.9, 19]}, "c": {"300 K": [0.013, 0.13, 1.2, 12], "600 K": [0.013, 0.13, 1.3, 13], "900 K": [0.12, 0.18, 1.3, 13]}}, "undoped_seebeck_coefficient_microvolt_per_K": {"600 K": 81, "900 K": -63}, "undoped_seebeck_coefficient_with_scattering_by_density_of_states_microvolt_per_K": {"600 K": 429, "900 K": 207}, "undoped_seebeck_coefficient_by_axis_microvolt_per_K": {"a": {"600 K": 219, "900 K": -16}, "b": {"600 K": -126, "900 K": -154}, "c": {"600 K": 106, "900 K": -21}}, "undoped_conductivity_over_relaxation_time_1e18_per_ohm_m_s": {"600 K": 0.0055, "900 K": 0.14}, "undoped_conductivity_over_relaxation_time_by_axis_1e18_per_ohm_m_s": {"a": {"600 K": 0.0069, "900 K": 0.17}, "b": {"600 K": 0.0051, "900 K": 0.14}, "c": {"600 K": 0.0045, "900 K": 0.12}}, "undoped_carriers_of_each_sign_per_cm3": {"600 K": 1.4e+17, "900 K": 4.4e+18}, "fermi_level_above_the_conduction_band_bottom_eV": {"300 K": [-0.11, -0.05, 0.01, 0.12], "600 K": [-0.3, -0.18, -0.06, 0.09], "900 K": [-0.39, -0.33, -0.16, 0.04]}, "conductivity_mass_in_electron_masses": {"300 K": [1.8, 1.8, 1.8, 1.7], "600 K": [1.7, 1.7, 1.7, 1.7], "900 K": [1.7, 1.7, 1.7, 1.7]}, "seebeck_mass_in_electron_masses": {"300 K": [3.1, 3.1, 3.3, 4.3], "600 K": [4.5, 4.5, 4.6, 5.2], "900 K": [5.0, 5.0, 5.0, 5.2]}, "highest_power_factor_over_relaxation_time_1e10_W_per_m_K2_s": {"300 K": 22, "600 K": 74, "900 K": 110}, "doping_at_that_power_factor_per_cm3": {"300 K": 1e+21, "600 K": 1e+21, "900 K": 1e+21}, "seebeck_coefficient_at_that_power_factor_microvolt_per_K": {"300 K": -116, "600 K": -209, "900 K": -257}, "gap_of_these_bands_eV": 0.77}, "structure": {"cell": {"a": 4.783, "b": 5.759, "c": 3.583}, "sites": [["Fe", "2a", 0, 0, 0], ["Se", "4g", 0.2133, 0.3697, 0]], "relaxed_in": "r²SCAN", "starting_structure": "a measured one from the Crystallography Open Database"}, "ground_state": {"method": "r²SCAN", "program": "dft", "energy_above_hull_meV_per_atom": 21, "magnetic_order": "none"}, "notes_on_the_results": {"notes": ["The undoped crystal's own electrons and holes change the coefficient by 10 μV/K or more up to 10¹⁸ per cm³ at 600 K and up to 10¹⁹ at 900 K, and the second set's often at heavier doping and lower temperature too. Those values hang on the gap, and on giving electrons and holes the same relaxation time. r²SCAN usually makes a gap too narrow.", "The bands have a gap of 0.77 eV, against a gap of 0.79 eV without spin–orbit coupling.", "Within 0.3 eV of their bottom, the conduction bands have minima at the zone-boundary point k = (0, 0.5, 0.5) (one valley), at the zone-boundary point k = (0, 0.5, 0.5) (one valley, 0.04 eV higher), at a point near k = (0, 0.36, 0) (2 valleys, 0.17 eV higher), at the zone-boundary point k = (0, 0.5, 0) (one valley, 0.19 eV higher) and further off at other points. Here k is in the reciprocal axes of the conventional cell. Valleys with a barrier of under 15 meV between them count as one.", "The undoped values hang on the gap, and the coefficient above all on the assumption that electrons and holes have the same relaxation time. At 900 K the two sets disagree even in its sign, so the bands alone don't settle it. At 300 K the gap is too wide for the sums to give them.", "The highest power factor is sought among the dopings of 10¹⁷ to 10²¹ per cm³ that give the coefficient the carriers' own sign, and leave the Fermi level within 0.5 eV of the gap. At 300, 600 and 900 K it is still rising at one of those limits.", "The remaining notes are on the crystal's structure and ground state.", "At its size, the gap in r²SCAN is typically 20 to 40% too narrow, by our tests, and can be under half the real one."]}, "run_times": {"this_property": ["r²SCAN+SOC single point with band energies, 3 runs (6 atoms, 200 k-points): from 11 s (bands at 82 k-points) to 32 s (bands at 297 k-points) on 16 vCPUs (AMD EPYC), summing to 55 s.", "BoltzTraP2, band interpolation and Boltzmann transport (6 atoms, 11 bands, 420 irreducible k-points): 8 s on 4 vCPUs (Intel Xeon).", "BoltzTraP2, band interpolation and search for valleys (6 atoms, 11 bands, 420 irreducible k-points): 4 s on 4 vCPUs (Intel Xeon).", "Together these used 15 vCPU-minutes."]}}